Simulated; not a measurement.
{"formula": "V2CrNi", "space_group": "P4/mmm", "property": "optical response and colour of a metal", "method": {"name": "r²SCAN", "program": "dft", "known_error": "In our tests on 21 metals, its reflectance near 633 nm missed the measured one by 4 percentage points in the median, but by 19 to 28 in copper, TiN and AuAl₂, and in an earlier test by 38 in VN."}, "notes": ["The spectrum is that of independent particles, without local fields or spin–orbit coupling. The free electrons' damping isn't calculated, but taken as 0.1 eV. The transitions between bands are smeared by 0.1 eV, and their lifetimes, which would smooth peaks and dips, are left out.", "A reflectance is a flat surface's at normal incidence, and the colour is that of its mirror reflection in daylight. They and ε are means over polarisations. The film is free-standing and has that mean ε, and the sunlight is AM1.5G. The sphere is far smaller than the wavelength, and a value for a range is a mean over photon energy. The dip is the lowest clear local minimum from 390 to 750 nm, and its place is only rough.", "These are the figures of the magnetic order that is given, and can change much with that order. The plasma energy and colour can be far off if the moments are false.", "The lowest plasmon is taken as the first energy at which ε₁ rises through zero with an ε₂ under 2, or under 5 if that zero is sharp. The strongest peak of energy loss can lie far higher. Over 8 eV ε₁ often grazes zero, so the plasmon can be many eV wide, and another zero could have counted. Its energy hasn't been tested against measurement.", "The remaining notes are on the crystal's structure and ground state.", "r²SCAN puts the magnetic metals Cr, Fe and Co too low in energy beside many of their compounds, so one that has been made can seem unstable, most of all where that element is among its competing phases.", "r²SCAN can give a metal moments that are too large, or that the real one lacks, and can choose the wrong order."], "structure": {"cell": {"a": 2.95, "c": 5.684}, "sites": [["V", "2g", 0, 0, 0.2464], ["Cr", "1c", 0.5, 0.5, 0], ["Ni", "1d", 0.5, 0.5, 0.5]], "relaxed_in": "r²SCAN", "starting_structure": "a calculated one from the Alexandria database"}, "values": {"unscreened_plasma_energy_of_free_electrons_eV": 3.82, "least_unscreened_plasma_energy_over_polarisations_eV": 3.37, "polarisation_of_plasmon_and_onset": "across c", "lowest_plasmon_eV": 15.75, "interband_onset_eV": null, "reflectance_percent": {"450 nm": 60, "550 nm": 54, "633 nm": 54, "650 nm": 54}, "permittivity_at_633_nm": {"ε1": 8.2, "ε2": 26}, "dip_in_reflectance": {"wavelength_nm": 530, "reflectance_percent": 54}, "interband_ε2": {"0.5 eV": 86, "0.75 eV": 60, "1 eV": 41, "1.25 eV": 29, "1.5 eV": 26, "2 eV": 26, "3 eV": 29, "5 eV": 11}, "colour_CIELAB": {"L*": 78, "a*": 2, "b*": -5, "C*": 6}, "sunlight_absorbed_by_an_opaque_piece_percent": 40, "daylight_through_a_10_nm_film_percent": 16, "width_of_hyperbolic_range_eV": 0.0, "absorption_of_a_small_sphere_in_water_um2_per_um3": {"400 to 700 nm": 8.1, "700 to 1350 nm": 4.6}, "mean_interband_ε2_from_800_to_2500_nm": 45}, "ground_state": {"method": "r²SCAN", "program": "dft", "energy_above_hull_meV_per_atom": 81, "magnetic_order": "ferrimagnetic"}, "notes_on_the_results": {"notes": ["The free electrons' plasma energy is 3.82 eV (4.0 across c and 3.4 along c). The plasmon is given for light polarised across c, where the crystal conducts best. That polarisation's ε₁ first rises through zero at 1.36 eV, but with an ε₂ of 25 that is too damped to count as a plasmon. The lowest zero that is sharp, or has little loss, is the plasmon at 15.75 eV.", "Up to 8 eV, the mean ε₂ of the transitions between bands has a local peak of 34 at 2.8 eV. For light polarised across c, the ε₂ of the transitions between bands is already over 1 at 0.3 eV, the lowest energy that is looked at, so no onset is given. A clear window, in which it stays under 1 just above the plasmon, is looked for only where the plasmon lies under 5 eV.", "At 633 nm, depending on the polarisation, it reflects 53% across c and 56% along c, a contrast of 2 points by the unrounded values.", "The absorption of a small sphere of it in water has no strong, clear peak between 0.5 and 5 eV, but rises to 36 μm² per μm³ by 5 eV. The sphere's plasmon needs ε₁ near −3.5 and a small ε₂.", "From 1.16 eV to 1.35 eV, ε₁ is negative for one polarisation and positive for another, and that is the widest of several such stretches. But to count as hyperbolic it has to be larger in size than ε₂ in both, and no such range is 0.05 eV wide. Within that stretch it comes nearest at 1.28 eV, where ε is −3.8 + 27i across c and 4.6 + 32i along c."]}, "run_times": {"this_property": ["r²SCAN single point with independent-particle optics (4 atoms, 4,096 k-points, 68 bands, k·p interpolation between the k-points, spin-polarised): 3.5 min on 4 vCPUs (Intel Xeon)."]}}